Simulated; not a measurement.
{"formula": "Zr3P", "space_group": "P4_2/n", "property": "relaxed structure and formation energy", "method": {"name": "r²SCAN", "program": "dft", "known_error": "On compounds other than oxides and halides in our tests, it missed measured formation enthalpies by 0.06 eV per atom and volumes by 1.6% on average. Its competing phases and elements may have used any of our builds. Put on one zero, their energies agreed within 0.13 meV per atom in nine of ten, but about one magnetic run in fifty ended in another state."}, "notes": ["A learned potential took the relaxation's first steps, and DFT finished it. No distortion of lower symmetry was looked for, except any that an order of spins or orbitals brings, so the crystal may be unstable against one.", "The hull is built from a list of measured and predicted phases of these elements, in the same method. Most of those were relaxed by a learned potential and then loosely by DFT, which in a few left the potential's cell as it was.", "In our tests the cohesive energies of 22 transition metals missed by 0.4 eV per atom on average, and a compound carries its elements' errors in proportion.", "The states at the Fermi level are averaged over about 0.1 eV.", "A label such as Zr1 counts that element's sites, in the structure's order.", "The formation energy is relative to ω-Zr (lower in r²SCAN than its usual form) and black P (measured enthalpies usually start from red P or else from white P, which lies higher)."], "caution": "Some of these results are doubtful; see the notes after them.", "structure": {"origin_choice": 2, "cell": {"a": 10.842, "c": 5.372}, "sites": [["Zr", "8g", 0.0347, 0.5705, 0.2348], ["Zr", "8g", 0.1131, 0.2222, 0.029], ["Zr", "8g", 0.1425, 0.6654, 0.7118], ["P", "8g", 0.0438, 0.2086, 0.5377]], "relaxed_in": "r²SCAN", "before_relaxation": {"source": "a calculated one from the Materials Project", "space_group": "P4_2/n", "origin_choice": 2, "cell": {"a": 10.84, "c": 5.371}, "sites": [["Zr", "8g", 0.0346, 0.5703, 0.235], ["Zr", "8g", 0.1131, 0.2226, 0.0288], ["Zr", "8g", 0.1428, 0.6653, 0.7123], ["P", "8g", 0.0438, 0.209, 0.5371]]}}, "values": {"formation_energy_eV_per_atom": -0.944, "energy_above_hull_meV_per_atom": 0, "cohesive_energy_eV_per_atom": 6.06, "band_gap_eV": 0.0, "states_at_fermi_level_per_eV_per_atom": 0.72, "unenhanced_sommerfeld_coefficient_mJ_per_K2_per_mol_of_atoms": 1.69, "density_g_per_cm3": 6.41, "volume_Å3_per_atom": 19.73, "magnetic_order": "none", "dimensions_of_bonding": 3, "is_polar": false, "nearest_neighbours_Å": {"Zr–P": 2.69}, "neighbours": {"Zr1": "3 P (1 at 2.69, 1 at 2.82 and 1 at 2.86 Å) and 10 Zr at 3.00 to 3.42 Å", "Zr2": "4 P (1 at 2.75, 2 at 2.76 and 1 at 2.84 Å) and 10 Zr at 3.03 to 3.68 Å", "Zr3": "2 P at 2.73 and 2.78 Å and 12 Zr at 2.97 to 3.42 Å", "P": "9 Zr at 2.69 to 2.86 Å"}, "lowest_mixture_of_other_formulas": [{"formula": "Zr2P", "space_group": "Pnnm", "share_of_atoms": 0.75, "formation_energy_eV_per_atom": -1.193, "structure_is_by_analogy": true}, {"formula": "Zr", "share_of_atoms": 0.25}], "energy_above_that_mixture_meV_per_atom": -49}, "notes_on_the_results": {"notes": ["Through its 3 P, Zr1 shares edges with 3 Zr, and corners with 18 Zr (Zr–P–Zr 65 to 138°). Through its 4 P, Zr2 shares edges with 7 Zr, and corners with 18 Zr (Zr–P–Zr 69 to 148°). Through its 2 P, Zr3 shares corners with 16 Zr (Zr–P–Zr 65 to 146°).", "Learned potentials relaxed some other structures of this formula and put them higher, and DFT didn't calculate them, so one may still be lower. The nearest is in space group I-4, and is estimated to lie about 30 meV per atom higher.", "The relaxed crystal is itself among the listed phases, one from the Materials Project, and the Materials Project or the COD lists a sample in its space group.", "No lower state came from starting with parallel or opposed spins."]}, "run_times": {"relaxation_and_ground_state": ["The learned potential PET-MAD, first guess at the structure, which DFT may not use (32 atoms): 12 s on 4 vCPUs (Intel Xeon).", "r²SCAN single point, 16 runs: from 10 s (32 atoms, 72 k-points, light settings) to 51 s (32 atoms, 72 k-points, spin-polarised, light settings) on 16 vCPUs (AMD EPYC), summing to 6.7 min.", "r²SCAN relaxation (32 atoms, 72 k-points, 5 steps): 21 s on 16 vCPUs (AMD EPYC).", "r²SCAN single point with band energies (32 atoms, 72 k-points, bands at 69 k-points): 34 s on 16 vCPUs (AMD EPYC).", "Together these used 2.0 vCPU-hours."]}}